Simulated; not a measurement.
{"formula": "CeWO4Cl", "space_group": "P2_1/c", "property": "a lanthanide's 4f levels, the gap with them, and whether a valence holds", "method": {"name": "r²SCAN+U on the 4f shell, starting from the crystal as relaxed in r²SCAN+U (U = 1 eV on Ce and 3 eV on W)", "program": "our DFT code", "settings": {"U": 5, "valence": 3}, "run_in": "r²SCAN+U, with Ce³⁺ and U = 5 eV", "in_general": "The crystal is recalculated, unmoved, with U on the 4f electrons, their spins usually parallel, without spin–orbit coupling or multiplets. Gaps are mostly too narrow: at U = 5 eV, EuO gets 0.3 eV in its measured cell, against 0.9 measured (Steeneken, arXiv:1203.6771), and less if relaxed without U. Trivalent ions' 4f levels lie too low against anions' states (empty ones by 1.5–2.5 eV in four oxides), widening Ce³⁺'s gaps. Our DFT code or VASP gives the states and their weights on the 4f shell, and our own scripts steer the shell to its valence and read the levels from those weights.", "caveats": ["This method tends to put a trivalent ion's 4f levels too low against an anion's states. At U = 5 eV, measured gaps put that error at 1.5 to 2.5 eV for the empty levels of four oxides. Filled levels seem at least as far off, and the error may be different beside other anions. The filled level here may really lie above the anion's states.", "The U of 5 eV was chosen here among published values, partly by the measured gaps of the lanthanides' sesquioxides, which may have included this crystal."]}, "notes": ["Which orbitals are filled was chosen by a search in PBEsol+U, which doesn't prove that no filling is lower."], "values": {"band_gap_with_the_4f_electrons_by_r²SCAN+U_in_eV": 3.33, "position_of_the_highest_filled_4f_level_by_r²SCAN+U_in_eV": -0.5, "position_of_the_lowest_empty_4f_level_by_r²SCAN+U_in_eV": 5.3, "whether_the_4f_shell_keeps_its_valence_in_r²SCAN+U": true}, "structure": {"cell": {"a": 19.69, "b": 5.961, "c": 7.734, "beta": 101.31}, "sites": [["Ce", "4e", 0.1049, 0.193, 0.1787], ["Ce", "4e", 0.3951, 0.6947, 0.574], ["W", "4e", 0.1776, 0.7486, 0.4875], ["W", "4e", 0.3225, 0.248, 0.8104], ["O", "4e", 0.1333, 0.0188, 0.4734], ["O", "4e", 0.1353, 0.0138, 0.91], ["O", "4e", 0.1701, 0.6854, 0.7148], ["O", "4e", 0.2321, 0.2482, 0.241], ["O", "4e", 0.2679, 0.7419, 0.0091], ["O", "4e", 0.3295, 0.1851, 0.0449], ["O", "4e", 0.3652, 0.5136, 0.2759], ["O", "4e", 0.3667, 0.5186, 0.8398], ["Cl", "4e", 0.0103, 0.734, 0.6311], ["Cl", "4e", 0.4896, 0.234, 0.1206]], "relaxed_in": "r²SCAN+U (U = 1 eV on Ce and 3 eV on W)", "starting_structure": "a measured one from the Crystallography Open Database"}, "notes_on_the_results": {"notes": ["4f levels: our DFT code calculated the crystal again in r²SCAN+U, with U − J = 5 eV on Ce's 4f electrons, which are in the valence, without spin–orbit coupling and without moving an atom. It started Ce as Ce³⁺, 4f¹, with all 4f spins parallel.", "The ground state's U of 3 eV on W is kept, and those electrons began in the ground state's orbitals, with no new search of their states.", "The shell keeps that count. Its empty orbitals take 0.12 electrons more, by mixing with the neighbours' states.", "The highest filled 4f level is centred 0.5 eV below the top of the filled states that are less than half 4f, and the lowest empty one 5.3 eV above that top. This method tends to put a trivalent ion's 4f levels too low against an anion's states. At U = 5 eV, measured gaps put that error at 1.5 to 2.5 eV for the empty levels of four oxides. Filled levels seem at least as far off, and the error may be different beside other anions. The filled level here may really lie above the anion's states.", "Band gap with the 4f electrons: 3.33 eV, from states that are 10% 4f to states that are 1% 4f.", "The spin moment on Ce is 0.96 μB, and the net spin moment 1.00 μB per formula unit. By Hund's rules the free ion has an orbital moment too, which is left out here, and which opposes the spin, for J = 5/2 and gJ = 2.14 μB."]}, "run_times": {"this_calculation": ["Our DFT code, r²SCAN+U ground state and band edges, after a search of 4f occupations in PBEsol+U (56 atoms, 8 k-points, spin-polarised): 43 min on 32 vCPUs (AMD EPYC)."]}}